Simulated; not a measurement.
{"formula": "NaLiGe4O9", "space_group": "Pca2_1", "property": "refractive index and optical absorption", "method": {"name": "r²SCAN by independent particles, moved to HSE06's gap, without excitons, local fields, phonons or spin–orbit coupling", "program": "dft", "known_error": "In our tests on 54 crystals with direct gaps over 1.2 eV, it missed the refractive index measured below the gap by 3% on average, while Abbe numbers were about a quarter too high, and absorption near the edge was often only half the measured."}, "notes": ["The remaining notes are on the crystal's structure and ground state.", "The gap in r²SCAN is typically 20 to 30% too narrow, by our tests."], "values": {"refractive_index_at_long_wavelengths": 1.72, "electronic_permittivity": 2.97, "refractive_index_at_589_nm": 1.75, "refractive_index_at_589_nm_by_polarisation": {"along a": 1.74, "along b": 1.75, "along c": 1.75}, "birefringence_at_long_wavelengths": 0.003, "birefringence_at_589_nm": 0.003, "abbe_number": 50, "onset_of_direct_absorption_at_1_per_μm_eV": 5.2, "onset_above_band_gap_eV": 0.4, "onset_of_direct_absorption_at_10_per_μm_eV": 6.11, "direct_absorption_at_589_nm_per_μm": 0, "efficiency_of_an_ideal_solar_cell_0.5_μm_thick_by_direct_absorption_percent": 0.0}, "structure": {"cell": {"a": 15.944, "b": 4.678, "c": 9.342}, "sites": [["Na", "4a", 0.0457, 0.0258, 0], ["Li", "4a", 0.2368, 0.9628, 0.2145], ["Ge", "4a", 0.098, 0.5094, 0.2717], ["Ge", "4a", 0.0953, 0.4928, 0.6891], ["Ge", "4a", 0.155, 0.9986, 0.48], ["Ge", "4a", 0.2063, 0.5004, 0.9787], ["O", "4a", -0.0035, 0.6583, 0.7175], ["O", "4a", 0.0712, 0.772, 0.395], ["O", "4a", 0.0729, 0.2234, 0.5662], ["O", "4a", 0.1309, 0.3551, 0.8572], ["O", "4a", 0.1429, 0.6718, 0.1141], ["O", "4a", 0.163, 0.2254, 0.3159], ["O", "4a", 0.1638, 0.7654, 0.642], ["O", "4a", 0.2377, 0.7652, 0.3915], ["O", "4a", 0.2416, 0.222, 0.5632]], "relaxed_in": "r²SCAN", "starting_structure": "a measured one from the Crystallography Open Database"}, "ground_state": {"method": "r²SCAN", "program": "dft", "energy_above_hull_meV_per_atom": 0, "magnetic_order": "none"}, "notes_on_the_results": {"notes": ["Every transition is moved up by 1.18 eV, which makes the least direct gap 4.80 eV, as in HSE06. That is also its band gap.", "The transition across r²SCAN's least direct gap, at Γ, is forbidden or nearly so: its Kane energy 2|p|²/m is under 0.01 eV. The first transition at that point whose mean Kane energy is 1 eV or more lies 0.53 eV higher.", "Direct absorption that is under 1 per μm, but can still matter in a thick piece, begins at the least direct gap of 4.80 eV.", "Some polarisation reaches 1 per μm at 5.13 eV, and at 5.31 eV all of them do, a spread of 0.18 eV. By axis, it is first reached at 5.31 eV along a, 5.13 eV along b and 5.31 eV along c.", "The onsets share the error of HSE06's gap. In our tests on crystals other than halides to which it gave 4 to 6 eV, HSE06 missed 14 measured band gaps by 0.4 eV on average, nearly always too narrow, and 28 edges of absorption by as much, either way."]}, "run_times": {"this_property": ["HSE06 single point with band energies (60 atoms, 8 k-points, bands at 5 k-points): 76 s on 32 vCPUs (Intel Xeon).", "r²SCAN single point with independent-particle optics (60 atoms, 30 k-points, 403 bands, k·p interpolation between the k-points): 66 s on 16 vCPUs (AMD EPYC).", "r²SCAN single point with independent-particle optics (60 atoms, 30 k-points, 1 k-point for the optics, 96 empty bands): 1.7 min on 16 vCPUs (Intel Xeon).", "Together these used 86 vCPU-minutes."]}}